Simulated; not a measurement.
{"title": "Diffusion of Cu through Ti₅Si₃, by Ti vacancies", "series": ["Cu in silicides, on a metal's site", "Guests in Ti₅Si₃, on the Ti site"], "method": "Plane-wave PAW DFT in our DFT code, in a neutral periodic cell of the ideal crystal, of fixed size, at 0 K, with no zero-point energy or spin–orbit coupling. The learned potential PET-OMat-S 1.0 proposed starting structures, and gives none of the values. r²SCAN relaxed them with quicker settings: a 2×2×2 k-mesh, a smearing of 0.2 eV, coarser grids, larger cores for a host's late metals, and plane waves that fade out around 390 eV. r²SCAN's energies are single points at those structures, on a 5×5×5 mesh (interpolated from a coarser one) with that cutoff at 450 eV and a search for lower electronic and magnetic states, and are extrapolated from a smearing of 0.1 eV to none. PBEsol, RPBE and optB86b-vdW gave single points on the coarse mesh, with spin only where r²SCAN has moments and with those structures stretched to each one's own lattice, and take r²SCAN's correction for the mesh.", "search": "The potential found 22 forms and tried 103 paths between them. r²SCAN then made 15 relaxations, screened the saddles that could matter by single points, and made 6 climbing-image elastic bands, from bent starts. No saddle's vibrations were calculated. The search allows one vacancy, within 5.7 Å of the guest, and at most one host atom on a wrong site, so it leaves out clusters of vacancies. This is diffusion through the perfect lattice, while in a real film grain boundaries are often much faster.", "definitions": "The migration barrier is the highest saddle of the lowest path found on which the guest can travel without end, over the defect's lowest form. The pair has to travel as a whole, so the vacancy must also get round the guest, or leave it and come back. A binding energy is positive where the two attract. The activation energies are the highest saddle over the lone guest on its site, with and without the cost of making the vacancy, and hold at low temperature while few guests are paired. But where a vacancy costs less than the binding energy, most guests on these sites are paired in equilibrium, so the one with equilibrium vacancies counts from the pair, and equals the migration barrier. Clusters aren't allowed for. A guest that prefers another sort of site has to pay that difference too. A removed host atom goes to a reservoir at either of two limits. Each is where the host meets that pure element (hexagonal close-packed Ti; diamond-cubic Si) or, if that comes first, where the other element's vacancies cost nothing. Each method has its own limits, which are named as in r²SCAN. These are outer bounds, which ignore antisites, the host's other compounds and any that the guest would form. A relaxation volume is by how much the defect would swell the crystal at a fixed shape (which the bulk modulus also assumes), and directions are on the conventional cell's three axes.", "known_errors": "Against measurements, the main method's activation energies with equilibrium vacancies, taken at a pure element's chemical potential or midway between the two and not at these records' narrower limits, were 51% off on average (2.25 eV, and at worst 101% too high, for Mo in MoSi₂) for 10 cases in TiC, ZrC, NbC, NiAl, MoSi₂, TiSi₂, CoSi₂ and TiN, and 9 were too high. That misses our mark for the values. The other functionals erred alike. The cell's size and the search's limits explain a part. The rest, which wasn't tested, is probably that real samples are off stoichiometry, and diffuse by clusters of defects or along boundaries. So diffusion in a real film may be many decades faster. The barrier wasn't checked apart from the other terms. In tests, a final mesh 1.6 times as dense moved 9 barriers by 0.01 eV on average (0.4% of their size, and 0.03 eV at most), and 21 vacancies' formation energies by 0.03 eV on average (1.4% of their size, and 0.13 eV at most). Cells of twice the size moved 14 barriers by 0.09 eV on average (3.0% of their size, and 0.39 eV at most), and 12 vacancies' formation energies by 0.07 eV on average (2.3% of their size, and 0.29 eV at most). VASP in our DFT code's place moved 7 barriers by 0.01 eV on average (0.3% of their size, and 0.02 eV at most), and 4 vacancies' formation energies by 0.01 eV on average (0.3% of their size, and 0.02 eV at most). The search can miss a lower path or form. Of 53 routes that a test searched again, twice as hard and with other potentials, 4 ended with a saddle or a resting form over 0.1 eV lower, and 2 with one that much higher, by up to 23% of the barrier. Binding energies are less sure in proportion. The denser mesh moved 7 of them by 0.03 eV on average (9% of their size, and 0.06 eV at most), and the larger cells moved 10 by 0.04 eV (10%, and 0.14 eV at most).", "host": {"name": "Ti₅Si₃", "structure": "Mn₅Si₃ type", "space_group": "P6_3/mcm (193)", "r²SCAN lattice constants, Å": [7.444, 7.444, 5.113], "r²SCAN bulk modulus, GPa": 148, "supercell": "144 sites, at least 12.89 Å from their images", "formation energy, eV per atom": {"r²SCAN": -0.81, "PBEsol": -0.84, "RPBE": -0.75, "optB86b-vdW": -0.78}, "r²SCAN chemical potentials, in eV from the pure elements'": {"Ti-rich": {"Ti": 0.0, "Si": -2.17}, "Si-rich": {"Ti": -1.3, "Si": 0.0}}}, "values": {"migration barrier, eV": {"r²SCAN": 2.48, "PBEsol": 2.42, "RPBE": 2.31, "optB86b-vdW": 2.35}, "vacancy's formation energy, eV": {"against pure Ti": {"r²SCAN": 2.87, "PBEsol": 3.0, "RPBE": 2.67, "optB86b-vdW": 2.83}, "Ti-rich": {"r²SCAN": 2.87, "PBEsol": 3.0, "RPBE": 2.67, "optB86b-vdW": 2.83}, "Si-rich": {"r²SCAN": 1.56, "PBEsol": 1.66, "RPBE": 1.47, "optB86b-vdW": 1.58}}, "activation energy with equilibrium vacancies, eV": {"Ti-rich": {"r²SCAN": 5.24, "PBEsol": 5.32, "RPBE": 4.87, "optB86b-vdW": 5.07}, "Si-rich": {"r²SCAN": 3.93, "PBEsol": 3.98, "RPBE": 3.67, "optB86b-vdW": 3.83}}, "binding energy of the lowest pair, eV": {"r²SCAN": 0.11, "PBEsol": 0.11, "RPBE": 0.11, "optB86b-vdW": 0.11}, "activation energy at a fixed concentration of vacancies, eV": {"r²SCAN": 2.37, "PBEsol": 2.32, "RPBE": 2.2, "optB86b-vdW": 2.24}, "the path's highest hop that moves the guest": {"in which": "the guest moves 3.13 Å", "its top over the lowest pair, eV": {"r²SCAN": 1.31, "PBEsol": 1.38, "RPBE": 1.18, "optB86b-vdW": 1.28}}, "directions": "That barrier is for travel along [0 0 1] or any equivalent. A vacancy that goes further than 5.7 Å from the guest wasn't tried, and might open more directions at that barrier.", "migration barrier in all three dimensions (an upper bound), eV": {"r²SCAN": 2.8, "PBEsol": 2.72, "RPBE": 2.45, "optB86b-vdW": 2.59}, "agreement": "r²SCAN, PBEsol, RPBE and optB86b-vdW put the migration barrier from 2.31 to 2.48 eV, a spread of 7% of r²SCAN's value."}, "rates": {"about": "Each is log₁₀ of a rate in s⁻¹, as ν exp(−E/kT) with that functional's energy. ν is 4.3 THz, the frequency in a sine-shaped well of the limiting hop's r²SCAN height, length and mass. That leaves out the entropy and the number of equivalent hops, which can add two or more decades, and an error of 0.1 eV is 0.75 decades at 400 °C.", "one pair's passages over the highest saddle": {"100 °C": {"r²SCAN": -20.9, "PBEsol": -20.1, "RPBE": -18.5, "optB86b-vdW": -19.1}, "400 °C": {"r²SCAN": -6.0, "PBEsol": -5.5, "RPBE": -4.7, "optB86b-vdW": -5.0}, "800 °C": {"r²SCAN": 1.0, "PBEsol": 1.3, "RPBE": 1.8, "optB86b-vdW": 1.6}}}, "the lowest form, in r²SCAN": {"form": "The guest is on a site of Ti, 0.05 Å from its centre. Empty site: Ti (5.1 Å from the guest).", "guest's nearest atoms' distances, Å": {"Si": [2.56, 2.56, 2.56, 2.62, 2.62, 2.62], "Ti": [2.59, 2.63, 3.11, 3.11, 3.11, 3.14, 3.14, 3.14]}, "guest's moment, μB": 0.01, "relaxation volume, Å³": -11.0, "atoms around the guest (x y z from it, Å)": "Si -0.79 2.11 -1.22; Si -1.44 -1.74 -1.21; Si 2.23 -0.37 -1.22; Ti 0.00 0.00 2.59; Si 0.79 2.13 1.30; Si -2.24 -0.38 1.30; Si 1.45 -1.76 1.30; Ti 0.00 0.00 -2.63; Ti 1.86 2.15 -1.26; Ti 0.94 -2.69 -1.25; Ti -2.80 0.53 -1.26; Ti -1.86 2.15 1.33; Ti 2.79 0.53 1.33; Ti -0.93 -2.69 1.33"}, "the highest saddle, in r²SCAN": {"on a hop in which": "an atom of Ti moves 3.21 Å", "that atom's nearest atoms' distances, Å": {"Si": [2.5, 2.5], "Ti": [2.73, 2.74], "Cu": [3.21]}, "guest's nearest atoms' distances, Å": {"Si": [2.47, 2.47, 2.58, 2.59, 2.88, 2.89], "Ti": [2.56, 2.56, 2.97, 2.97, 3.12, 3.12]}, "guest's moment, μB": 0.0, "relaxation volume, Å³": -2.4, "atoms around the guest (x y z from it, Å)": "Si 2.07 -0.27 -1.31; Si 1.26 -1.66 1.31; Ti -0.26 0.09 -2.55; Ti -0.21 0.18 2.55; Si 0.61 2.22 1.17; Si -1.62 -1.64 -1.17; Si -0.89 2.31 -1.48; Si -2.45 -0.38 1.49; Ti 2.61 0.63 1.27; Ti 0.75 -2.58 -1.27; Ti 1.71 2.26 -1.30; Ti -1.11 -2.61 1.30; Ti -2.78 1.60 0.01"}, "path": {"about": "Energies here are r²SCAN's with the quicker settings, over form A, which is the lowest with the final ones. These hops can be repeated without end, and each round advances the guest by 2.56 Å along [0 0 1] on average.", "forms": {"A": {"energy, eV": 0.0, "form": "The guest is on a site of Ti, 0.05 Å from its centre. Empty site: Ti (5.1 Å from the guest)."}, "B": {"energy, eV": 0.2, "form": "The guest is on a site of Ti, 0.01 Å from its centre. Empty site: Ti (3.1 Å from the guest)."}, "C": {"energy, eV": 0.65, "form": "The guest is on a site of Ti, 0.04 Å from its centre. Empty site: Ti (3.1 Å from the guest)."}}, "hops": [{"from": "B", "to": "C", "in which": "the guest moves 3.13 Å", "top, eV": 1.34}, {"from": "C", "to": "C", "in which": "an atom of Ti moves 3.21 Å", "top, eV": 2.55}, {"from": "C", "to": "B", "in which": "the guest moves 3.13 Å", "top, eV": 1.34}, {"from": "B", "to": "B", "in which": "an atom of Ti moves 2.28 Å", "top, eV": 1.64}]}, "run_times": ["r²SCAN relaxation of the perfect supercell, in our DFT code (144 atoms): 132 s on 16 vCPUs (AMD EPYC).", "r²SCAN single points at the full cutoff, on the fine mesh with a search for lower electronic states, and on the coarse mesh, in our DFT code, 10 runs (143 to 144 atoms): 1,451 to 4,304 s each on 32 vCPUs (AMD EPYC).", "single points in PBEsol, RPBE, optB86b-vdW, in our DFT code, 4 runs (143 to 144 atoms): 262 to 15,841 s each on 8 vCPUs (AMD EPYC).", "relaxations of a reference crystal or molecule in each functional, in our DFT code, 8 runs (1 to 16 atoms): 6 to 35 s each on 8 vCPUs (AMD EPYC).", "a search for forms and paths with the learned potential PET-OMat-S 1.0, which only proposes structures (143 atoms): 875 s on 8 vCPUs (AMD EPYC).", "a stretch of the search for the lowest path, which is many r²SCAN relaxations and elastic bands, in our DFT code, 2 runs (143 atoms): 1,952 to 3,141 s each on 16 vCPUs (AMD EPYC).", "a search for single sites' forms with the learned potential PET-OMat-S 1.0, which only proposes structures, 2 runs (143 to 144 atoms): 95 to 348 s each on 4 vCPUs (AMD EPYC, Intel Xeon).", "r²SCAN relaxations of one site, in our DFT code, 2 runs (143 to 144 atoms): 249 to 1,267 s each on 8 vCPUs (AMD EPYC)."]}